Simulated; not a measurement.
{"formula": "Ti3C2N", "space_group": "Immm", "property": "surface energy and work function", "of": {"face": "(0 1 0)", "termination": "Ti3C2N, with Ti3C2N at 2.14 Å beneath it as cut"}, "method": {"name": "r²SCAN on a slab", "program": "dft", "known_error": "In our r²SCAN tests, work functions were 0.2 eV too low on average and up to 0.7 (37 faces of 16 crystals), and five elements' mean surface energies within 21% of measurement; compounds' are untested."}, "notes": ["The surface stress is rough: in our test on one face of a metal, it went from 0.8 to 1.9 N/m with the mesh and the thickness.", "The cut breaks 43.4 Ti–Ti (3.03 to 3.04 Å), 14.5 Ti–C (2.15 Å) and 7.2 Ti–N (2.15 Å) bonds per nm², for the two new faces together.", "The slab is bare and stoichiometric. A learned potential (PET-OMat) chose its cut and starting positions, from which r²SCAN relaxed it. A reconstruction may have been missed, and no other thickness was tried."], "structure": {"cell": {"a": 3.035, "b": 4.291, "c": 9.117}, "sites": [["Ti", "2a", 0, 0, 0], ["Ti", "4i", 0, 0, 0.3326], ["C", "4j", 0.5, 0, 0.1672], ["N", "2d", 0.5, 0, 0.5]], "relaxed_in": "r²SCAN", "starting_structure": "a calculated one from the Alexandria database", "slab": {"atoms": 30, "thickness_A": 10.7, "surface_cell": {"a": 3.04, "b": 9.12, "gamma": 90.0}}}, "values": {"surface_energy_J_per_m2": 1.6, "work_function_eV": 3.69, "tensile_surface_stress_averaged_over_directions_N_per_m": 3.4, "outer_atoms_move_out_from_slab_middle_A": {"Ti": -0.11, "C": 0.02, "N": -0.02}}, "ground_state": {"method": "r²SCAN", "program": "dft", "energy_above_hull_meV_per_atom": 0, "magnetic_order": "none"}, "run_times": {"this_property": ["The learned potential PET-OMat, first guess at the structure, which DFT may not use (6 atoms): 13 s on 4 vCPUs (AMD EPYC).", "The learned potential PET-OMat, screening and relaxations of candidate slabs, 3 runs (at most 112 atoms): from 37 s (1 face) to 2.6 min (14 faces) on 16 vCPUs (AMD EPYC), summing to 3.9 min.", "r²SCAN relaxation in a fixed cell, 3 runs (cell with vacuum, 5 steps): from 23 s (30 atoms, 48 k-points) to 28 s (30 atoms, 81 k-points) on 16 vCPUs (AMD EPYC), summing to 79 s.", "r²SCAN single point, 5 runs: from 13 s (6 atoms, 3,887 k-points) to 35 s (30 atoms, 169 k-points, cell with vacuum) on 16 vCPUs (AMD EPYC), summing to 2.1 min.", "r²SCAN single point (6 atoms, 3,348 k-points): 53 s on 4 vCPUs (AMD EPYC).", "Together these used 2.0 vCPU-hours.", "These runs were for 3 cuts of its faces together."]}}